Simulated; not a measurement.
{"step": "a step that breaks O127–H200 and forms Hf67–H200, O132–H200 and O143–H200, which the search gave in place of H in the O vacancy + H on a nearby anion → the vacancy + H₂, in a cell of charge +2", "site": "a vacancy of O", "place": "3.1 Å into the amorphous HfO₂ from interface 1, monolayer MoS₂ under amorphous HfO₂", "stack": "amorphous HfO₂ on monolayer MoS₂", "model": "The clean cell has 198 atoms and is 12.7 × 11.0 Å in the plane. It repeats 6 Å of monolayer MoS₂ and 13 Å of amorphous HfO₂, with no vacuum. The periodic stack alternates unstrained monolayer MoS₂ with amorphous HfO₂, whose outermost O atoms are 11 Å apart, across van der Waals gaps. One S atom has a weak bond of 2.9 Å to an exposed Hf. The oxide's faces have 2.9 hydroxyl groups per nm². The oxide was melted and quenched alone, between flat walls, on the learned potential NEP89, and then annealed on the learned potential PET-MAD, while a restraint kept the film from polarising along the normal. This one was chosen from 8 that r²SCAN+rVV10 relaxed, by their energies, gaps, built-in fields and odd coordinations. r²SCAN+rVV10 aged it by keeping whichever of 252 local disturbances lowered it without ordering the glass further, and relaxed its atoms and its period. It is one model of many possible local structures.", "method": "Plane-wave PAW DFT in our DFT code, with waves that fade out about a cutoff of 510 eV and end at 561, the one k-point (¼, ¼, ¼) and 0.01 eV of Gaussian smearing. A model of springs sketched routes for this step, with its possible partners and the sides from which they meet. PET-MAD and another learned potential followed those, and proposed 8 routes. The meta-GGA r²SCAN took a single point at each one's top, and relaxed the ends of each, with all atoms free in a fixed lattice. It ran a climbing-image nudged elastic band of five inner images on 1 of them. The screened hybrid HSE06 then relaxed that route's ends and band again. The values in the double range-separated hybrid HISS are single points on HSE06's structures. In this stack r²SCAN has rVV10 and HSE06 has D3(BJ), and the others have no dispersion. A charge's periodic images are removed by this study's own solution of Komsa and Pasquarello's model for layered dielectrics. A band edge is the bulk's in the same functional, lined up by the potential in its layer. In the model that corrects for periodic images, the sheet has its bulk crystal's permittivities over one layer's spacing, and a further 0.6 Å of vacuum, with smoothed edges, parts it from the insulator on each side. That width was fitted to the far atoms' potentials in 58 charged states of such stacks with glasses, and in five with h-BN. Every functional's start, top and end were solved with a search for lower electronic states. This is one step at one site of one model, and another mechanism can be lower. The energies have no vibrations, tunnelling or temperature.", "known_errors": "Against 10 measured activation energies of H₂'s reaction with dangling bonds and of the H's loss, with zero-point terms, HSE06 was 0.35 eV off on average (16% of their size). That missed our marks, but beat predicting no change between like cases. The others' mean misses were: HISS 0.36 eV (17%), r²SCAN 0.39 eV (18%). At the Si and Ge of a channel, its barriers counted from H₂ in the gas were on average 0.33 eV too low (21%), and its energies to free an H atom 0.48 eV too high (18%). Some of the measured barriers count from H₂ dissolved in the oxide, which could move that first error by 0.1 eV (6%) either way. Those are all in Si, SiGe, SiC or SiO₂, and no other material's, passivant's or step's energy was checked. In 162 cases drawn at random, a wider search from another seed found a top over 0.1 eV lower in r²SCAN for 11, by up to 1.05 eV (65% of its barrier). In 124 cases, VASP's r²SCAN barrier on the same structures differed by 0.01 eV on average (0.9%).", "notes": ["The path was begun for the named step, so a more direct one between these ends can be much lower.", "In HSE06 and r²SCAN the step between the relaxed ends differs from its name, as H199–H200 is parted at both ends."], "conventions": "The reaction energy is the end's less the start's. Each is this route's own local minimum, with the reactants or the products side by side, and their lowest form can lie well under it. Atoms keep their numbers in the clean stack, but for added ones and the site's own H, which follow those, and z runs across the layers. Each near atom is given in one periodic image, so a bond may cross the cell's edge. An IAO charge is an atom's charge in our DFT code's intrinsic atomic orbitals. This thin cell's gap is wider than the bulk's, so it can hold a carrier on atoms that it would leave in a thick layer.", "bonds_in_HSE06": {"broken": ["O127–H200"], "formed": ["Hf67–H200", "O132–H200", "O143–H200"]}, "barrier_eV": {"HSE06": 1.72, "HISS": 1.89, "r²SCAN": 1.58}, "reverse_barrier_eV": {"HSE06": 1.41, "HISS": 1.52, "r²SCAN": 1.24}, "reaction_energy_eV": {"HSE06": 0.31, "HISS": 0.36, "r²SCAN": 0.34}, "agreement_of_the_functionals": {"spread_of_the_barrier": "0.31 eV, or 18% of HSE06's barrier", "all_give_the_reaction_energy_one_sign": true}, "paths": {"HSE06": {"distance_along_it_angstrom": [0.0, 1.32, 2.18, 3.61, 4.59, 5.79, 7.2], "uncorrected_energy_eV": [0.0, 0.49, 0.95, 1.57, 1.72, 1.47, 0.35], "lengths_angstrom": {"Hf67–H200": [6.5, 5.68, 5.14, 4.22, 4.02, 2.91, 2.28], "Hf69–H199": [3.09, 3.06, 3.3, 3.93, 3.41, 3.66, 3.09], "Hf75–H199": [1.97, 1.99, 2.08, 2.31, 2.18, 2.15, 1.97], "Hf83–H199": [1.95, 1.97, 2.05, 2.35, 2.14, 2.18, 1.95], "O127–H200": [0.97, 0.97, 1.02, 2.6, 2.71, 3.73, 4.57], "O132–H200": [5.03, 4.22, 3.67, 2.95, 2.56, 1.43, 1.05], "O143–H200": [4.97, 4.29, 3.92, 3.14, 3.14, 2.25, 1.35], "O190–H200": [2.47, 2.5, 2.77, 3.26, 3.68, 4.68, 5.71], "H199–H200": [2.85, 1.84, 1.3, 0.77, 0.77, 0.91, 2.48]}}, "r²SCAN": {"distance_along_it_angstrom": [0.0, 1.52, 2.97, 3.94, 4.83, 5.86, 6.92], "uncorrected_energy_eV": [0.0, 0.63, 1.48, 1.59, 1.42, 0.63, 0.39], "lengths_angstrom": {"Hf67–H200": [6.51, 5.47, 4.43, 4.03, 3.28, 2.7, 2.29], "Hf69–H199": [3.1, 3.17, 3.77, 3.4, 3.46, 3.49, 3.1], "Hf75–H199": [1.97, 2.0, 2.28, 2.17, 2.28, 2.03, 1.97], "Hf83–H199": [1.95, 1.99, 2.29, 2.14, 2.26, 2.04, 1.95], "O127–H200": [0.97, 0.98, 2.34, 2.69, 3.4, 3.96, 4.54], "O132–H200": [5.02, 3.99, 3.13, 2.56, 2.04, 1.0, 1.05], "O143–H200": [4.99, 4.15, 3.29, 3.14, 2.43, 2.16, 1.37], "O190–H200": [2.47, 2.58, 3.1, 3.67, 4.21, 5.06, 5.69], "H199–H200": [2.84, 1.65, 0.77, 0.77, 0.78, 1.45, 2.45]}}}, "hydrogen's_vibrations_in_r²SCAN": {"moving_atoms_with_all_others_held": ["H200"], "harmonic_modes_per_cm": {"start": [601, 917, 3503], "top": [360, 659, 2689], "end": [904, 1064, 2228]}, "note": "The top's unstable mode needs atoms that are held here, so it isn't among these, and the top's zero-point term keeps a mode too many.", "zero_point_energy_to_add_eV": {"barrier": {"H": -0.081, "D": -0.058}, "reverse_barrier": {"H": -0.03, "D": -0.021}, "reaction_energy": {"H": -0.051, "D": -0.036}}}, "rates": {"about": "Estimates as (kT/h) exp(−barrier/kT), with any zero-point term above, and with no entropy or tunnelling. They are for atoms that already lie as at that end, so the supply of a reactant isn't in them. A barrier under 0.15 eV has none, nor has a path with no top between its ends, or an end that is held or that lies over a dip. The isotope ratio is from the harmonic partition functions of the modes above. An error of 0.1 eV is a factor of 18 at 125 °C, and of 6 at 400 °C.", "forward at 125 °C": {"log10_per_second": {"HSE06": -7.8, "HISS": -10.0, "r²SCAN": -6.1}, "spread_in_decades": 3.9, "rate_over_that_with_D_for_every_moving_H": 1.8}, "forward at 400 °C": {"log10_per_second": {"HSE06": 0.9, "HISS": -0.4, "r²SCAN": 1.9}, "spread_in_decades": 2.3, "rate_over_that_with_D_for_every_moving_H": 1.4}, "reverse at 125 °C": {"log10_per_second": {"HSE06": -4.5, "HISS": -5.9, "r²SCAN": -2.4}, "spread_in_decades": 3.5, "rate_over_that_with_D_for_every_moving_H": 1.1}, "reverse at 400 °C": {"log10_per_second": {"HSE06": 2.8, "HISS": 2.0, "r²SCAN": 4.1}, "spread_in_decades": 2.1, "rate_over_that_with_D_for_every_moving_H": 1.0}}, "electrons_in_HSE06": {"gap of monolayer MoS₂, eV": 2.12, "start": {"iao_charges": {"H199": -0.35, "H200": 0.4, "Hf75": 1.44, "Hf83": 1.51, "Hf69": 1.54, "O190": -0.8}}, "top": {"iao_charges": {"H199": -0.09, "H200": 0.18, "Hf75": 1.43, "Hf83": 1.49, "Hf69": 1.55, "O190": -0.79}}, "end": {"iao_charges": {"H199": -0.35, "H200": 0.36, "Hf75": 1.4, "Hf83": 1.51, "Hf69": 1.54, "O190": -0.79}}}, "ends_in_HSE06": {"start": [{"atom": "H199", "bonds_angstrom": {"Hf83": 1.946, "Hf75": 1.969}, "bond_angles_degrees": [141.0]}, {"atom": "H200", "bonds_angstrom": {"O127": 0.969}}, {"atom": "Hf75", "bonds_angstrom": {"H199": 1.969, "O128": 1.973, "O160": 1.977, "O139": 2.053, "O143": 2.095, "O95": 2.208}}, {"atom": "Hf83", "bonds_angstrom": {"H199": 1.946, "O145": 1.98, "O153": 2.022, "O108": 2.046, "O148": 2.112, "O129": 2.177}}, {"atom": "Hf69", "bonds_angstrom": {"O160": 1.924, "O129": 1.999, "O124": 2.07, "O178": 2.095, "O190": 2.136}}, {"atom": "O190", "bonds_angstrom": {"Hf89": 2.064, "Hf69": 2.136, "Hf63": 2.162}, "bond_angles_degrees": [97.9, 107.6, 140.9]}], "end": [{"atom": "H199", "bonds_angstrom": {"Hf83": 1.954, "Hf75": 1.967}, "bond_angles_degrees": [143.6]}, {"atom": "H200", "bonds_angstrom": {"O132": 1.047, "O143": 1.347, "Hf67": 2.284}, "bond_angles_degrees": [68.3, 80.9, 148.9]}, {"atom": "Hf75", "bonds_angstrom": {"O128": 1.95, "O160": 1.951, "H199": 1.967, "O139": 2.034, "O143": 2.16, "O95": 2.208}}, {"atom": "Hf83", "bonds_angstrom": {"H199": 1.954, "O145": 1.991, "O153": 2.033, "O108": 2.049, "O148": 2.089, "O129": 2.177}}, {"atom": "Hf69", "bonds_angstrom": {"O160": 1.925, "O129": 2.012, "O124": 2.074, "O178": 2.086, "O190": 2.117}}, {"atom": "O190", "bonds_angstrom": {"Hf89": 2.067, "Hf69": 2.117, "Hf63": 2.144}, "bond_angles_degrees": [98.2, 109.9, 139.9]}]}, "near_atoms_in_HSE06_angstrom": {"start": {"H200": [0.59, -0.92, -2.61], "H199": [0.96, 0.08, 0.03], "O126": [-1.9, -0.51, -0.16], "Hf83": [1.48, -0.72, 1.73], "O128": [-0.32, 1.3, -2.1], "O132": [-1.24, 1.97, 1.08], "Hf75": [1.35, 1.63, -1.11], "O148": [0.8, -2.46, 0.74], "Hf70": [-1.79, 0.08, -2.01], "O127": [-0.2, -1.37, -2.28], "O153": [-0.31, -0.51, 2.64], "Hf56": [-2.04, 0.32, 1.76], "O143": [0.89, 3.04, 0.38], "Hf89": [0.33, -3.03, -1.15], "O160": [2.47, 0.46, -2.23], "O108": [2.14, 1.03, 2.54], "O129": [3.35, -1.01, 0.66], "O190": [2.26, -2.44, -1.59], "O95": [3.25, 1.9, -0.01], "Hf69": [3.6, -0.8, -1.31], "Hf67": [-0.14, 3.45, 2.15], "Hf59": [-2.73, 3.18, 0.13], "O99": [-1.35, 3.73, -1.18], "O145": [2.41, -2.03, 2.89], "O139": [1.9, 3.44, -1.91], "Hf74": [0.41, 4.57, -0.97], "O113": [-2.08, 4.12, 1.85], "O98": [1.58, -4.67, -0.53], "S2": [1.46, 0.08, -4.96], "Hf63": [3.59, -4.02, -0.96], "O178": [4.7, -2.51, -1.81], "S15": [-0.11, -2.69, -4.99], "O124": [5.58, -0.2, -1.43], "Hf73": [-6.3, -2.1, -0.8]}, "top, those over 0.1 Å from the start": {"H200": [0.0, 0.0, 0.0], "H199": [0.71, 0.26, 0.15], "Hf83": [1.47, -0.81, 1.84], "Hf75": [1.37, 1.77, -1.28], "Hf70": [-1.71, -0.04, -2.08], "O127": [-0.39, -1.47, -2.25], "O143": [0.82, 3.02, 0.29], "Hf89": [0.3, -2.95, -1.23], "O129": [3.24, -0.96, 0.66], "O139": [1.89, 3.52, -2.0], "S2": [1.56, 0.12, -4.97], "S15": [-0.01, -2.64, -5.0]}, "end, those over 0.1 Å from the start": {"H200": [-0.41, 2.14, 0.46], "O132": [-1.3, 1.91, 0.97], "Hf75": [1.4, 1.62, -1.24], "O148": [0.73, -2.4, 0.67], "Hf70": [-1.67, -0.07, -2.04], "O127": [-0.41, -1.51, -2.3], "Hf56": [-2.14, 0.25, 1.76], "O143": [0.7, 2.9, 0.36], "Hf89": [0.29, -2.97, -1.25], "O160": [2.63, 0.54, -2.3], "Hf67": [-0.17, 3.53, 2.25], "Hf59": [-2.83, 3.19, 0.03], "O145": [2.31, -2.06, 2.84], "S15": [-0.01, -2.66, -5.0]}}, "other_routes_in_r²SCAN": ["Its end relaxed to quite another structure.", "Its end relaxed to quite another structure.", "Its end relaxed to quite another structure."], "run_times": ["r²SCAN relaxation in our DFT code (198 atoms): 98 s on 16 vCPUs (AMD EPYC).", "r²SCAN single point with a search for lower states in our DFT code, 4 runs (198 to 199 atoms): 454 to 611 s each on 16 vCPUs (AMD EPYC, Intel Xeon).", "sketches of the reaction's routes from a model of springs: 5 s on 2 vCPUs (AMD EPYC).", "searches for saddles and their ends with a learned potential, and not DFT (199 atoms): 38 s on one shared H100.", "r²SCAN single point in our DFT code, 8 runs (199 atoms): 56 to 116 s each on 16 vCPUs (AMD EPYC, AMD EPYC 9755, Intel Xeon).", "r²SCAN relaxation of a reaction's end in our DFT code, 16 runs (199 atoms): 165 to 1,434 s each on 16 vCPUs (AMD EPYC, AMD EPYC 9755, Intel Xeon, Intel Xeon 6975P-C).", "search of the reaction's routes with the learned potential PET-MAD (199 atoms): 499 s on 16 vCPUs (AMD EPYC).", "r²SCAN elastic band in our DFT code (199 atoms): 2,155 s on 16 vCPUs (AMD EPYC 9755).", "HSE06 relaxation in our DFT code (198 atoms): 648 s on 16 vCPUs (AMD EPYC).", "HSE06 single point with a search for lower states in our DFT code (198 atoms): 58 s on one H200.", "HSE06 relaxation of a reaction's end in our DFT code, 2 runs (199 atoms): 558 to 621 s each on 16 vCPUs (AMD EPYC).", "HSE06 elastic band in our DFT code (199 atoms): 3,033 s on 32 vCPUs (AMD EPYC).", "HSE06 single point with a search for lower states in our DFT code, 3 runs (199 atoms): 1,490 to 4,063 s each on 32 vCPUs (Intel Xeon).", "HISS single point with a search for lower states in our DFT code, 3 runs (199 atoms): 1,398 to 1,495 s each on 32 vCPUs (AMD EPYC).", "HISS single point with a search for lower states in our DFT code (198 atoms): 92 s on one H100.", "r²SCAN displacements of hydrogen in our DFT code, 3 runs (199 atoms): 216 to 389 s each on 16 vCPUs (AMD EPYC, Intel Xeon)."]}